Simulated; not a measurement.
{"formula": "RbKTe", "space_group": "Pnma", "property": "refractive index and optical absorption", "method": {"name": "r²SCAN+rVV10 by independent particles, moved to HSE06's gap, without excitons, local fields, phonons or spin–orbit coupling", "program": "dft", "known_error": "In our tests on 54 crystals with direct gaps over 1.2 eV, it missed the refractive index measured below the gap by 3% on average, while Abbe numbers were about a quarter too high, and absorption near the edge was often only half the measured."}, "notes": ["If p, d or f levels of Te form a band edge, spin–orbit coupling mixes them, which can shrink the spread between polarisations.", "The onsets share the error of HSE06's gap. In our tests on 150 semiconductors to which it gave 1 to 4 eV, HSE06 missed the measured gap by 0.3 eV on average, and was up to about 1 eV too narrow in ionic ones.", "The remaining notes are on the crystal's structure and ground state.", "The gap in r²SCAN+rVV10 is typically 20 to 30% too narrow, by our tests.", "With spin–orbit coupling a gap in r²SCAN+rVV10 is usually too narrow, so it needn't be nearer the real one than the gap without."], "caution": "Some of these results are doubtful; see the notes after them.", "values": {"refractive_index_at_long_wavelengths": 1.98, "electronic_permittivity": 3.91, "refractive_index_at_589_nm": 2.11, "refractive_index_at_589_nm_by_polarisation": {"along a": 2.11, "along b": 2.1, "along c": 2.12}, "birefringence_at_long_wavelengths": 0.018, "birefringence_at_589_nm": 0.024, "abbe_number": 8.8, "onset_of_direct_absorption_at_1_per_μm_eV": 2.87, "onset_above_band_gap_eV": 0.09, "onset_of_direct_absorption_at_10_per_μm_eV": 3.77, "direct_absorption_at_589_nm_per_μm": 0, "efficiency_of_an_ideal_solar_cell_0.5_μm_thick_by_direct_absorption_percent": 6.3}, "structure": {"cell": {"a": 8.906, "b": 5.451, "c": 10.41}, "sites": [["Rb", "4c", 0.0238, 0.25, 0.1837], ["K", "4c", 0.1506, 0.25, 0.5736], ["Te", "4c", 0.2607, 0.25, 0.889]], "relaxed_in": "r²SCAN+rVV10", "starting_structure": "a calculated one from the Alexandria database"}, "ground_state": {"method": "r²SCAN+rVV10", "program": "dft", "energy_above_hull_meV_per_atom": 0, "magnetic_order": "none"}, "notes_on_the_results": {"notes": ["Every transition is moved up by 0.32 eV, which makes the least direct gap 2.78 eV, as in HSE06. That is also its band gap.", "The transition across r²SCAN+rVV10's least direct gap, at Γ, is allowed: its Kane energy 2|p|²/m is 2.11 eV, as a mean over polarisations (6.3 along a, 0.00 along b and 0.00 along c). Another strong transition lies only 0.12 eV higher, and isn't counted.", "Some polarisation reaches 1 per μm at 2.79 eV, and at 2.97 eV all of them do, a spread of 0.18 eV. By axis, it is first reached at 2.79 eV along a, 2.91 eV along b and 2.97 eV along c.", "Up to 10 eV, the mean ε₂, smoothed by 0.1 eV, has a peak of 8.8 at 4.6 eV.", "Sunlight (AM1.5G) offers 3.3 mA/cm² above the band gap of 2.78 eV, of which a film 500 nm thick on a mirror, with no reflection at its front, absorbs 2.8. With only the radiative loss of a perfect absorber with that gap, a film's efficiency would be 6.3%.", "Spin–orbit coupling, which is left out, narrows the least direct gap by 0.20 eV, and may move the onsets by as much. The Abbe number would be lower, with the edge so near to blue light."]}, "run_times": {"this_property": ["HSE06 single point with band energies (12 atoms, 45 k-points, bands at 7 k-points): 44 s on 32 vCPUs (Intel Xeon).", "r²SCAN+rVV10 single point with independent-particle optics (12 atoms, 32 k-points, 152 bands, k·p interpolation between the k-points): 1.9 min on 4 vCPUs (Intel Xeon).", "r²SCAN+rVV10 single point with independent-particle optics (12 atoms, 32 k-points, 1 k-point for the optics, 27 empty bands): 66 s on 4 vCPUs (Intel Xeon).", "Together these used 35 vCPU-minutes."]}}